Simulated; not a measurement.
{"formula": "Sc4PdZn3", "space_group": "P4/mmm", "property": "electric field gradients and quadrupole couplings", "method": {"name": "r²SCAN", "program": "our DFT code", "known_error": "In our tests on 74 crystals, 83 quadrupole couplings of various elements lay typically 10% from the measured ones, and within 25% four times in five, though small ones can be far off."}, "notes": ["The gradients are for atoms at rest. Vzz is the tensor's principal value of largest size. A coupling is the size of eQVzz/h, for the isotope's tabulated quadrupole moment Q (Stone, IAEA, INDC(NDS)-0833, 2021). A site's number counts its element's sites in the structure's order.", "The gradient at Pd is what is left of large parts that cancel. In our repeats of gradients over 0.3 × 10²¹ V/m² that passed our other checks, our DFT code's and VASP's sizes differed by over a quarter at 3 of 36 sites of Pd and 12 of 55 of Pt."], "caution": "Some of these results are doubtful; see the notes after them.", "values": {"sites": {"Sc1": {"Vzz_1e21_V_per_m2": -0.06, "asymmetry": 0.0, "Vzz_axis": "along c", "isotope": "45Sc", "quadrupole_coupling_size_MHz": 0.346, "highest_NQR_line_MHz": 0.074}, "Sc2": {"Vzz_1e21_V_per_m2": 0.0}, "Pd": {"Vzz_1e21_V_per_m2": -2.34, "asymmetry": 0.0, "isotope": "105Pd", "quadrupole_coupling_size_MHz": 37.4, "highest_NQR_line_MHz": 11.2}, "Zn1": {"Vzz_1e21_V_per_m2": -0.22, "asymmetry": 0.0, "isotope": "67Zn", "quadrupole_coupling_size_MHz": 0.64, "highest_NQR_line_MHz": 0.192}, "Zn2": {"Vzz_1e21_V_per_m2": 0.66, "asymmetry": 0.0, "isotope": "67Zn", "quadrupole_coupling_size_MHz": 1.95, "highest_NQR_line_MHz": 0.586}}}, "structure": {"cell": {"a": 3.328, "c": 13.222}, "sites": [["Sc", "2g", 0, 0, 0.1219], ["Sc", "2g", 0, 0, 0.3739], ["Pd", "1c", 0.5, 0.5, 0], ["Zn", "1d", 0.5, 0.5, 0.5], ["Zn", "2h", 0.5, 0.5, 0.2492]], "relaxed_in": "r²SCAN", "starting_structure": "a calculated one from the Alexandria database"}, "ground_state": {"method": "r²SCAN", "program": "our DFT code", "energy_above_hull_meV_per_atom": 0, "magnetic_order": "none"}, "notes_on_the_results": {"notes": ["At Sc1, a coarser mesh of k-points changes the gradient by 10%.", "At Sc2, Vzz is under 0.005 in size, and is counted as zero.", "At Pd, Zn1 and Zn2, a coarser mesh of k-points may change the gradient by up to a quarter, or by 0.04 × 10²¹ V/m² where it is small."]}, "run_times": {"this_property": ["Our DFT code, r²SCAN single point with electric field gradients (8 atoms, 2,704 k-points): 16 s on 16 vCPUs (AMD EPYC).", "Our DFT code, r²SCAN single point with electric field gradients (8 atoms, 1,350 k-points): 35 s on 4 vCPUs (AMD EPYC).", "Together these used 6.6 vCPU-minutes."]}}